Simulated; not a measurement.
{"formula": "RaThBi2", "space_group": "R-3m", "property": "refractive index and optical absorption", "method": {"name": "r²SCAN+rVV10 by independent particles, moved to HSE06's gap, without excitons, local fields, phonons or spin–orbit coupling", "program": "dft", "known_error": "In our test on PbTe, whose gap spin–orbit coupling nearly closes, this method falsely made it a solar cell of 28% efficiency."}, "notes": ["Coordinates of k are in the reciprocal axes of the conventional cell.", "The remaining notes are on the crystal's structure and ground state.", "Nearly all the compounds of Ra from which the hull is built are copies of like elements' compounds, so a missing competing phase is likelier than usual.", "Without spin–orbit coupling, the gap in r²SCAN+rVV10 of a compound of Pb, Bi or Po can be far wider than the real one, as it is in PbTe and Bi₂Te₃.", "With spin–orbit coupling a gap in r²SCAN+rVV10 is usually too narrow, so it needn't be nearer the real one than the gap without."], "caution": "Some of these results are doubtful; see the notes after them.", "values": {"refractive_index_at_long_wavelengths": 3.88, "electronic_permittivity": 15.1, "refractive_index_at_589_nm": 3.57, "refractive_index_at_589_nm_by_polarisation": {"across c": 3.72, "along c": 3.29}, "birefringence_at_long_wavelengths": 0.246, "birefringence_at_589_nm": 0.429, "abbe_number": null, "onset_of_direct_absorption_at_1_per_μm_eV": 0.83, "onset_above_band_gap_eV": 0.56, "onset_of_direct_absorption_at_10_per_μm_eV": 1.02, "direct_absorption_at_589_nm_per_μm": 36, "efficiency_of_an_ideal_solar_cell_0.5_μm_thick_by_direct_absorption_percent": 2.7}, "structure": {"cell": {"a": 4.778, "c": 24.715}, "sites": [["Ra", "3a", 0, 0, 0], ["Th", "3b", 0, 0, 0.5], ["Bi", "6c", 0, 0, 0.2374]], "relaxed_in": "r²SCAN+rVV10", "starting_structure": "a guess, made by putting other elements into another crystal's structure, with its cell estimated from like compounds, by learned potentials and a fit to DFT's volumes"}, "ground_state": {"method": "r²SCAN+rVV10", "program": "dft", "energy_above_hull_meV_per_atom": 0, "magnetic_order": "none"}, "notes_on_the_results": {"notes": ["Spin–orbit coupling takes much of HSE06's gap, so this spectrum, which lacks it, may be far from the real one.", "Every transition is moved up by 0.12 eV, which makes the least direct gap 0.82 eV, as in HSE06. The band gap in HSE06 is 0.27 eV, and without phonons nothing is absorbed between the two.", "The transition across r²SCAN+rVV10's least direct gap, at the zone-boundary point k = (0, 0.5, 1), is allowed: its Kane energy 2|p|²/m is 2.50 eV, as a mean over polarisations (2.4 across c and 2.7 along c). That is summed over the 2 transitions within about 0.03 eV of the lowest.", "Up to 8 eV, the mean ε₂, smoothed by 0.1 eV, has peaks of 13 at 1.9 eV and 14 at 4.8 eV.", "Light of 589 nm lies above the direct gap, so the index there is the real part of a complex one, which we haven't tested and which can change fast with the wavelength. The mean index doesn't rise from 656 nm to 486, where it is 3.69 and 3.28, so it has no Abbe number.", "Sunlight (AM1.5G) offers 69.0 mA/cm² above the band gap of 0.27 eV, of which a film 500 nm thick on a mirror, with no reflection at its front, absorbs 52.9 by direct transitions. With only the radiative loss of a perfect absorber with that gap, a film's efficiency would be 2.7%.", "Spin–orbit coupling, which is left out, leaves little or no band gap, and may move the onsets too. A solar cell's efficiency could be far from this one.", "The onsets share the error of HSE06's gap. In our tests on 27 semiconductors to which it gave under 1 eV, HSE06 missed the measured gap by 0.2 eV on average.", "The remaining notes are on the crystal's structure and ground state.", "Spin–orbit coupling takes the ground state's density of states at the Fermi level from 0.00 to 0.04 per eV per atom."]}, "run_times": {"this_property": ["HSE06 single point with band energies, 4 runs (4 atoms, 108 k-points): from 18 s (bands at 1 k-point) to 79 s (bands at 6 k-points) on 16 vCPUs (Intel Xeon), summing to 2.8 min.", "r²SCAN+rVV10 single point with independent-particle optics, 2 runs (4 atoms, 242 k-points): 29 s (1 k-point for the optics, 25 empty bands) and 20 min (45 empty bands, k·p interpolation between the k-points) on 4 vCPUs (Intel Xeon).", "Together these used 2.1 vCPU-hours."]}}